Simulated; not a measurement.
{"fragment": "MoOI", "formula": "MoOI", "covered_by": "O*, 12 in the cell, or 10.7 a nm²", "face": "Mo(110)", "about": "Part of a network of reactions for the thermal atomic layer deposition of Mo on itself. The slab was cut from the crystal at rev-vdW-DF2's lattice (a = 3.149 Å), and is 6.7 Å thick, with its lowest 50% of atoms held. In rev-vdW-DF2's tests of this slab with Cl, CO and an adatom, a finer k-mesh than the energies' moved an energy of adsorption by up to 0.03 eV (1.5%), a wider cell (where the site was the same) by 0.02 eV (0.8%), and more held layers by 0.02 eV (0.9%), where the percentages are of those energies' mean size. ", "method": "Plane-wave PAW DFT in our DFT code. rev-vdW-DF2 made the structures and vibrations, from starts that learned potentials proposed, and r²SCAN+rVV10, optB88-vdW and RPBE are single points on those structures. optB88-vdW is close kin to rev-vdW-DF2, so their agreement shows little. RPBE has no dispersion, so it binds large fragments too weakly, to the slab and to each other. A star marks what is adsorbed. Energies are electronic, with no zero-point energy unless they say so. PET-MAD ran with D3 dispersion. The slab is Mo64, with its lowest 32 atoms held, in a cell of 1.12 nm² by 22.5 Å, with a dipole correction. Its k-mesh is 2×2 shifted for structures and 3×3 for energies, which are extrapolated from a Gaussian smearing of 0.2 eV. Each energy had a search for lower electronic states. rev-vdW-DF2's also tested for a magnet, and the other methods have spin only where it found one. In a bond or a structure the slab's atoms are marked (s) and the layer's (l), and z is from the slab's highest atom under the layer alone. Atoms count as bonded within 1.22 times the sum of their covalent radii plus 0.1 Å, and hollows of different stacking aren't told apart. Wavenumbers are with the slab held still, so by the reduced mass the stretch of a bond to one of its atoms is too low, by up to about half where that atom is much the lighter. The layer is held still too, so the stretch of a heavy atom's bond to one of its light atoms can be several times too low. The layer's copies are spectators, and whatever the equation names is added to them. Every structure has that same count, which stay whole on the slab but are arranged anew, and its energy is taken against the layer alone, as its own search arranged it, which needn't be the lowest way. What is added can squeeze the spectators into the rest of a small cell, which can cost more than on a wide face at this coverage. Only a metal atom that is added, bare or in a complex, may bond to spectators, and not if one of its ligands is their like. Any other bond to one counts as another species, and so as another step. Whether such a layer would form, or last at a process's temperature, isn't tested here.", "the_layer_alone_in_rev-vdW-DF2": {"copies_by_their_bonds": {"O to 3 Mo": 11, "O to 4 Mo": 1}}, "known_errors": ["Against 9 binding energies of H, O and small molecules on Ru, Rh and Ir, derived from measurements, the mean absolute error was 0.33 eV (29% of the mean size) in rev-vdW-DF2, 0.49 (43%) in r²SCAN+rVV10, 0.33 (29%) in optB88-vdW and 0.29 (25%) in RPBE. In rev-vdW-DF2, all of them were too strong. RPBE's error is mostly that of NH₃ and two alkanes, which it binds too weakly or not at all. In rev-vdW-DF2, 7 differences between them of over 0.2 eV (0.61 on average) were 25% off, and 100% had the right sign. So rev-vdW-DF2 missed our pass mark (0.2 eV and 25%, with differences under 50% off and 85% right in sign). Trends between faces are barely tested. No measured case had a halogen, a precursor or a large ligand, or was on Mo or a compound.", "In all 26 whole reactions that were checked against tabulated enthalpies (of metal halides, carbonyls and RuO₄), all four methods put the way from the gaseous precursor to the film too far uphill, by a mean 1.6 to 1.9 eV a molecule (47% to 57% of the mean size). Their spread doesn't show this error, and how it's shared among the steps is unknown.", "That check is of clean faces. Among spectators only two values were checked, water's binding among O on Ru and CO's barrier to burning among O on Rh (with 0.44 of a layer, against the measured 0.5), and the mean absolute error was 0.18 eV (20% of the mean size) in rev-vdW-DF2, 0.33 (37%) in r²SCAN+rVV10, 0.18 (21%) in optB88-vdW and 0.27 (30%) in RPBE. These are too few for a pass.", "A lower arrangement may exist. A fragment that is no step's reactant has seldom had such a start.", "Of 161 random states and tops on covered faces, a search twice as long from another seed found one lower by over 0.1 eV for 29 (18%), by 1.12 eV at most, and only a higher one for 25. It found one for 1 of the 2 that had none.", "In 14 random cases with no spin in the narrower cells, VASP's r²SCAN+rVV10 gave the saddles' heights over their two ends within 0.008 eV of this program's on average (1.0% of their mean size), and 0.04 eV at worst."], "search": "The learned potential PET-MAD relaxed 56 starts, and then 32 changes to the lowest. Some were set aside, as it bonded to a spectator (41 starts). Another learned potential relaxed the lowest again. DFT relaxed 4 of the proposed structures.", "reaction": "MoOI(g) → MoOI*", "its_energy_eV": {"covered": {"rev-vdW-DF2": -4.83, "r²SCAN+rVV10": -4.8, "optB88-vdW": -4.64, "RPBE": -2.9, "range": "1.93 eV, 45% of their mean size (0.19 eV without RPBE)", "signs": "agree"}, "clean": {"rev-vdW-DF2": -6.57, "r²SCAN+rVV10": -6.62, "optB88-vdW": -6.44, "RPBE": -4.91}}, "rise_from_the_clean_face_eV": {"rev-vdW-DF2": 1.74, "r²SCAN+rVV10": 1.82, "optB88-vdW": 1.8, "RPBE": 2.01, "range": "0.27 eV, 15% of their mean size (0.08 eV without RPBE)", "signs": "agree"}, "in_rev-vdW-DF2": {"bonded": "Mo to 4 Mo; I to 2 Mo; O to 3 Mo", "bonded_on_the_clean_face": "Mo to 4 Mo; I to 3 Mo; O to 3 Mo", "bonds_to_the_slab_Å": {"Mo1–Mo(s)": [2.43, 2.58, 2.68, 2.9], "I2–Mo(s)": [2.98, 3.07], "O3–Mo(s)": [2.06, 2.11, 2.25]}, "own_bonds_Å": {"Mo1–I2": 2.77, "Mo1–O3": 2.06}, "bader_charge_e": -0.78, "bader_charges_e": {"Mo1": 0.52, "I2": -0.25, "O3": -1.05}, "work_function_eV": {"the_layer_alone": 5.94, "with_it": 5.48}, "wavenumbers_cm-1": "61 67 89 100 182 215 384 408 534", "to_the_nearest_spectators_Å": ["O3–O(l) 2.90", "I2–O(l) 2.98", "O3–O(l) 3.20"], "structure_Å": "Mo1 0.00 0.00 1.68; I2 0.86 2.48 2.55; O3 0.05 -2.01 1.23; Mo(s) -1.29 -1.28 -0.16; Mo(s) -2.02 1.27 0.03; Mo(s) 1.48 -1.27 -0.15; Mo(s) 0.69 1.36 -0.21; Mo(s) -0.24 3.90 0.06; Mo(s) -0.27 -3.81 -0.08; O(l) 1.04 -4.73 1.10; O(l) -1.71 2.96 1.13; O(l) -1.69 -4.68 1.11"}, "run_times": ["a search for a fragment's layers with the learned potential PET-MAD (89 atoms): 1,288 s on 16 vCPUs (AMD EPYC).", "anneals by molecular dynamics, and relaxations with a learned potential, and not DFT (76 atoms): 125 s on one shared H100.", "relaxations with a learned potential, and not DFT, 2 runs (76 to 79 atoms): 2 s each on one shared H100.", "rev-vdW-DF2 relaxation of a slab in our DFT code, 9 runs (76 to 79 atoms): 40 to 184 s each on 16 vCPUs (AMD EPYC, Intel Xeon).", "rev-vdW-DF2 single point on a slab in our DFT code, with a search for lower electronic states, 4 runs (76 to 79 atoms): 17 to 617 s each on 16 vCPUs (AMD EPYC, Intel Xeon).", "a search for a fragment's poses with the learned potential PET-MAD (67 atoms): 223 s on 16 vCPUs (AMD EPYC).", "a search for a fragment's poses among spectators with the learned potential PET-MAD (79 atoms): 167 s on 16 vCPUs (Intel Xeon).", "r²SCAN+rVV10 single point on a slab in our DFT code, with a search for lower electronic states, 2 runs (76 to 79 atoms): 117 to 289 s each on 16 vCPUs (AMD EPYC).", "optB88-vdW single point on a slab in our DFT code, with a search for lower electronic states, 2 runs (76 to 79 atoms): 35 to 73 s each on 16 vCPUs (AMD EPYC, Intel Xeon).", "RPBE single point on a slab in our DFT code, with a search for lower electronic states, 2 runs (76 to 79 atoms): 31 to 105 s each on 16 vCPUs (AMD EPYC, Intel Xeon).", "rev-vdW-DF2 force constants of an adsorbate by finite differences in our DFT code (79 atoms): 370 s on 16 vCPUs (AMD EPYC)."]}